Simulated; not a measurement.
{"material": "amorphous SiO₂/largely crystalline HfO₂ with an oxide layer of 50% Dy and 50% Zr, at 3.6×10¹⁴ cations/cm²", "family": "thinner and thicker dipole layers between amorphous silica and largely crystalline hafnia", "design": {"dopant": "Dy", "codopant": "Zr", "share": 50, "cations": 4}, "added_cations_1e14_per_cm2": {"Dy": 1.81, "Zr": 1.81}, "method": "Learned potentials made this structure. NEP89 quenched the two films, and PET-MAD relaxed them, and then, with every mass set to 25 u, melted the middle of the stack at 5000 K, held it at 3200 K for 4.5 ps, cooled it to 1400 K in 9 ps and then to 100 K, and relaxed it. r²SCAN in our DFT code at 500 eV (PAW, Γ point, dipole correction) then relaxed it for up to 12 steps, towards 0.12 eV/Å. Atoms tagged 0 stayed where the potentials put them, and those tagged 2 moved as one body. The undoped stacks' and crystalline oxides' values were calculated beforehand in our DFT code, with the same PAW files. A threshold shift is the vacuum step of a blank, which is the same stack with a layer of HfO₂, less this stack's. The learned potential is poor for open 4f shells, so it melted Y in place of Dy, and only the DFT relaxation tells the two apart. There Dy is trivalent, with its 4f electrons held in the core, so their levels are left out of the gap. The blank's layer has as many cations as this one. What HSE06 adds to the blank is taken from a blank with eight. No cell was tested for whether bonds still join the silica to the hafnia.", "check_against_measurements": "At this dose the method failed its check. With La, Al and Y, mean shifts from the blank were 0.165 V off, where predicting no shift gives 0.166, though the three came out in the measured order. From the stack with no layer, which wasn't the check's zero, they were 0.05 V off. The measured values were interpolated or scaled from other doses, and the other elements and quantities are unchecked at this one. Measured with Dy alone, in other stacks: about −0.25 V from a 1 nm cap, of which an unknown share reached the interface (Van Elshocht et al., Journal of Vacuum Science and Technology B 27, 209, 2009). No measured shift was compared for Zr.", "limits": "There is no silicon channel, gate metal or fixed charge, and the layer was put at the interface by hand. The potentials have no explicit long-range electrostatics. PET-MAD's energies favour large dipoles more than r²SCAN's do, so it probably exaggerates differences between layers. The slab's free faces can set its gap. The melt's height is fixed by an assumed volume for each oxide, which the added thickness mostly repeats.", "note": "This is one small glass. Its step scatters from glass to glass by 0.6 to 1.2 V, depending on the layer, so only the mean of many is a prediction. A state's shares are as our DFT code divides it among the atoms, and another division would give other shares.", "caution": "Some of these results are doubtful; see the notes after them.", "zero_of_the_shifts": "The blank only adds HfO₂ to HfO₂, which should shift nothing, yet its vacuum step lies 0.21 ± 0.05 V from that of the stack with no layer, for an unknown cause. So the zero of these shifts is unsure by about that much, and those from the blank were mostly more negative than the measured ones. This layer's mean shift is negative from the blank and positive from the stack with no layer, so the calculation doesn't show which way it moves a threshold.", "threshold_shift_of_all_cells_V": {"mean": -0.064, "standard_error": 0.065, "cells": 128, "mean_from_the_stack_with_no_layer": 0.15}, "r2SCAN": {"vacuum_step_hafnia_less_silica_eV": -0.817, "slab_gap_eV": 4.11, "highest_filled_state_shares": {"O": 0.94, "Si": 0.02, "Hf": 0.03, "Zr": 0.0, "Dy": 0.01}, "lowest_empty_state_shares": {"O": 0.38, "Si": 0.0, "Hf": 0.43, "Zr": 0.19, "Dy": 0.0}, "threshold_shift_V": -0.105, "largest_force_left_eV_per_angstrom": 0.089, "dopants": {"Dy": {"effective_coordination_number": 4.71, "oxygen_bond_angstrom": 2.24, "share_of_its_oxygens_on_Si": 0.44, "share_of_its_oxygens_on_Hf": 0.56}, "Zr": {"effective_coordination_number": 5.53, "oxygen_bond_angstrom": 2.122, "share_of_its_oxygens_on_Si": 0.27, "share_of_its_oxygens_on_Hf": 0.73}}, "Si_O_Si_bridges": 40, "oxygens_on_one_Si": 16, "O_O_bonds": 0}, "structure_from_the_learned_potentials": {"cell_angstrom": [10.5, 10.5, 28.0], "elements": "O O Si Si Si O O O Si O O Si O O Si O Si O Si Si O O O O O Si O Si O O O O Si O Si Si O O Si O O O O Si O O O O O O Si O O Si O O O O O O Si O Si O Si Si O O O Si Si O O O O O O O Hf O O Hf O Hf O Hf Hf O Hf O Hf Hf O O Hf O O O Hf O O O O O O Hf O O Hf O O Hf O O Hf O Hf O Hf O Hf Hf Hf O Hf O Hf O O O Hf O O O O O O O O O Hf O O Hf O O O O O Zr O O Dy Dy Zr", "tags": "11100011100110011011101000011110000000100010011110101111001111101011100022111121112122111221121122212221122111211111211112212211121212112211111211111111111", "positions_angstrom": [[4.964, 9.04, 10.656], [9.793, 0.281, 10.871], [1.439, 7.103, 10.882], [5.177, 0.056, 6.907], [10.236, 8.836, 7.293], [8.065, 0.122, 8.606], [10.102, 4.224, 13.153], [1.764, 10.27, 10.484], [6.193, 1.115, 12.523], [1.141, 4.42, 7.686], [4.697, 5.555, 5.726], [10.278, 5.777, 12.585], [6.169, 10.361, 13.549], [2.021, 5.082, 5.322], [1.091, 3.98, 6.12], [0.479, 8.327, 11.369], [4.021, 8.348, 11.781], [6.965, 6.523, 6.87], [9.023, 9.934, 9.725], [4.833, 4.684, 9.575], [1.137, 6.429, 9.427], [5.476, 10.496, 8.47], [7.969, 6.711, 9.249], [4.266, 1.364, 6.508], [8.49, 2.088, 6.877], [3.159, 6.142, 5.852], [2.283, 10.496, 5.536], [5.215, 0.01, 10.045], [1.294, 5.948, 12.023], [1.911, 2.382, 10.459], [5.431, 5.882, 10.493], [9.384, 10.019, 6.497], [2.674, 8.983, 6.05], [4.204, 9.258, 6.627], [2.622, 1.268, 6.52], [8.585, 3.684, 6.533], [8.774, 4.814, 7.714], [2.877, 6.382, 7.439], [2.333, 1.04, 9.692], [6.706, 0.15, 6.301], [2.934, 7.616, 5.168], [1.292, 8.655, 6.882], [5.059, 0.793, 16.263], [8.154, 0.487, 7.028], [1.854, 2.555, 5.942], [8.314, 8.797, 10.595], [3.21, 4.79, 9.405], [0.689, 10.365, 13.083], [4.897, 3.462, 10.619], [9.471, 7.399, 7.1], [0.958, 3.672, 14.151], [7.084, 4.106, 5.943], [7.155, 7.109, 11.887], [6.213, 10.456, 17.04], [6.349, 0.69, 10.945], [4.774, 7.189, 12.699], [10.009, 3.853, 5.687], [5.543, 4.683, 8.09], [2.961, 7.57, 10.86], [9.364, 6.118, 11.285], [8.263, 7.2, 10.747], [6.218, 5.123, 13.197], [0.561, 9.96, 11.533], [2.164, 1.002, 8.08], [5.878, 6.163, 12.028], [2.068, 5.464, 8.503], [10.002, 8.828, 15.541], [3.907, 0.995, 10.171], [7.213, 2.279, 12.744], [8.352, 6.4, 7.732], [6.032, 5.204, 6.616], [10.206, 9.215, 8.873], [9.348, 3.372, 21.187], [1.843, 10.233, 20.568], [9.759, 1.713, 19.198], [4.207, 5.152, 15.331], [3.427, 9.394, 12.825], [2.276, 3.294, 17.107], [3.285, 8.633, 21.017], [7.535, 7.099, 17.448], [7.566, 4.553, 19.022], [0.685, 7.101, 15.341], [9.927, 8.717, 22.832], [5.785, 3.781, 19.761], [1.873, 1.638, 22.493], [3.054, 1.597, 20.83], [3.332, 8.487, 16.995], [5.002, 5.763, 19.956], [4.33, 10.312, 14.336], [4.102, 3.415, 20.983], [8.66, 1.454, 20.983], [0.609, 0.102, 18.898], [7.615, 9.084, 19.164], [6.784, 4.789, 21.728], [5.952, 0.082, 19.916], [9.751, 3.538, 17.305], [9.739, 7.067, 20.946], [7.186, 7.78, 22.758], [5.91, 6.653, 21.807], [10.177, 0.422, 16.972], [9.854, 10.208, 20.692], [1.478, 3.589, 20.694], [1.954, 8.685, 22.647], [6.77, 2.079, 20.418], [7.896, 2.3, 15.59], [0.6, 6.959, 22.407], [1.697, 6.848, 20.708], [1.894, 1.778, 19.046], [6.083, 7.497, 18.821], [2.3, 5.122, 18.942], [1.866, 5.064, 22.716], [3.369, 1.561, 17.355], [5.321, 9.418, 18.038], [6.973, 0.986, 18.093], [8.7, 1.777, 17.183], [2.001, 8.722, 15.368], [8.693, 5.276, 20.948], [4.76, 6.803, 17.371], [0.867, 3.556, 18.651], [10.028, 6.667, 17.007], [8.55, 5.234, 17.383], [2.997, 5.209, 21.008], [0.485, 3.421, 22.388], [7.518, 5.151, 15.721], [8.356, 8.576, 21.353], [9.869, 1.456, 22.675], [1.017, 6.861, 18.76], [10.181, 5.266, 19.196], [2.761, 0.85, 15.272], [7.353, 10.37, 21.351], [3.569, 5.01, 17.119], [9.89, 5.247, 22.728], [0.061, 8.672, 18.546], [5.37, 8.424, 20.57], [7.401, 6.876, 20.344], [4.698, 8.653, 15.453], [3.915, 6.8, 22.068], [4.281, 0.057, 21.255], [4.571, 1.564, 12.838], [4.839, 3.725, 17.978], [3.406, 2.759, 11.734], [4.424, 1.331, 19.098], [1.124, 5.016, 15.069], [0.661, 10.306, 22.281], [2.912, 8.137, 19.073], [9.977, 6.787, 13.782], [2.367, 10.287, 17.615], [0.442, 2.258, 14.779], [2.236, 3.443, 13.16], [0.86, 0.152, 15.038], [7.438, 9.75, 16.294], [2.116, 6.777, 16.993], [5.726, 6.509, 15.105], [7.919, 3.728, 14.006], [8.9, 8.642, 17.201]]}, "structure_after_r2SCAN": {"cell_angstrom": [10.5, 10.5, 28.0], "elements": "O O Si Si Si O O O Si O O Si O O Si O Si O Si Si O O O O O Si O Si O O O O Si O Si Si O O Si O O O O Si O O O O O O Si O O Si O O O O O O Si O Si O Si Si O O O Si Si O O O O O O O Hf O O Hf O Hf O Hf Hf O Hf O Hf Hf O O Hf O O O Hf O O O O O O Hf O O Hf O O Hf O O Hf O Hf O Hf O Hf Hf Hf O Hf O Hf O O O Hf O O O O O O O O O Hf O O Hf O O O O O Zr O O Dy Dy Zr", "tags": "11100011100110011011101000011110000000100010011110101111001111101011100022111121112122111221121122212221122111211111211112212211121212112211111211111111111", "positions_angstrom": [[5.029, 9.063, 10.634], [9.794, 0.31, 10.844], [1.462, 7.159, 10.862], [5.177, 0.056, 6.907], [10.236, 8.836, 7.293], [8.065, 0.122, 8.606], [10.148, 4.265, 13.102], [1.765, 10.286, 10.439], [6.285, 1.22, 12.448], [1.141, 4.42, 7.686], [4.697, 5.555, 5.726], [10.305, 5.821, 12.549], [6.259, 10.471, 13.474], [2.021, 5.082, 5.322], [1.091, 3.98, 6.12], [0.497, 8.372, 11.369], [4.05, 8.412, 11.746], [6.965, 6.523, 6.87], [9.025, 9.942, 9.719], [4.835, 4.704, 9.563], [1.155, 6.451, 9.424], [5.476, 10.496, 8.47], [7.958, 6.724, 9.24], [4.266, 1.364, 6.508], [8.49, 2.088, 6.877], [3.159, 6.142, 5.852], [2.283, 10.496, 5.536], [5.238, 0.043, 10.038], [1.33, 6.022, 12.022], [1.922, 2.408, 10.438], [5.384, 5.926, 10.474], [9.384, 10.019, 6.497], [2.674, 8.983, 6.05], [4.204, 9.258, 6.627], [2.622, 1.268, 6.52], [8.585, 3.684, 6.533], [8.774, 4.814, 7.714], [2.877, 6.382, 7.439], [2.348, 1.063, 9.685], [6.706, 0.15, 6.301], [2.934, 7.616, 5.168], [1.292, 8.655, 6.882], [5.104, 0.965, 16.126], [8.154, 0.487, 7.028], [1.854, 2.555, 5.942], [8.321, 8.81, 10.598], [3.207, 4.78, 9.406], [0.741, 10.473, 13.023], [4.944, 3.474, 10.586], [9.471, 7.399, 7.1], [0.995, 3.752, 14.112], [7.084, 4.106, 5.943], [7.172, 7.095, 11.864], [6.258, 10.628, 16.897], [6.39, 0.751, 10.882], [4.794, 7.26, 12.676], [10.009, 3.853, 5.687], [5.543, 4.683, 8.09], [2.98, 7.637, 10.833], [9.394, 6.134, 11.245], [8.281, 7.212, 10.731], [6.185, 5.154, 13.161], [0.572, 10.009, 11.499], [2.164, 1.002, 8.08], [5.86, 6.197, 11.999], [2.068, 5.464, 8.503], [10.057, 8.964, 15.395], [3.916, 1.009, 10.185], [7.31, 2.388, 12.617], [8.352, 6.4, 7.732], [6.032, 5.204, 6.616], [10.206, 9.215, 8.873], [9.383, 3.573, 21.043], [1.877, 10.434, 20.424], [9.796, 1.922, 19.056], [4.231, 5.344, 15.216], [3.477, 9.508, 12.746], [2.34, 3.458, 16.982], [3.32, 8.834, 20.873], [7.566, 7.282, 17.308], [7.625, 4.747, 18.91], [0.734, 7.212, 15.22], [9.962, 8.917, 22.688], [5.839, 3.992, 19.652], [1.908, 1.839, 22.349], [3.089, 1.797, 20.686], [3.366, 8.642, 16.859], [5.045, 5.979, 19.82], [4.4, 10.464, 14.229], [4.137, 3.616, 20.839], [8.694, 1.654, 20.838], [0.624, 0.282, 18.77], [7.664, 9.277, 19.019], [6.818, 4.99, 21.584], [5.982, 0.284, 19.781], [9.781, 3.729, 17.162], [9.774, 7.267, 20.802], [7.22, 7.98, 22.614], [5.945, 6.854, 21.662], [10.127, 0.524, 16.873], [9.888, 10.408, 20.548], [1.512, 3.789, 20.55], [1.989, 8.885, 22.503], [6.796, 2.27, 20.272], [7.89, 2.419, 15.458], [0.634, 7.16, 22.263], [1.731, 7.049, 20.564], [1.91, 1.956, 18.9], [6.119, 7.695, 18.687], [2.339, 5.309, 18.803], [1.9, 5.264, 22.572], [3.376, 1.698, 17.193], [5.359, 9.608, 17.903], [7.013, 1.163, 17.945], [8.733, 1.97, 17.047], [2.044, 8.837, 15.237], [8.728, 5.477, 20.804], [4.798, 6.982, 17.243], [0.903, 3.736, 18.512], [10.072, 6.839, 16.88], [8.59, 5.429, 17.266], [3.031, 5.41, 20.864], [0.52, 3.622, 22.244], [7.545, 5.285, 15.63], [8.39, 8.777, 21.209], [9.904, 1.657, 22.531], [1.049, 7.042, 18.628], [10.223, 5.453, 19.068], [2.81, 0.972, 15.145], [7.387, 10.57, 21.207], [3.617, 5.177, 17.004], [9.924, 5.448, 22.584], [0.097, 8.842, 18.422], [5.404, 8.625, 20.426], [7.437, 7.084, 20.205], [4.747, 8.808, 15.344], [3.95, 7.0, 21.924], [4.316, 0.258, 21.111], [4.666, 1.68, 12.784], [4.938, 3.962, 17.862], [3.428, 2.813, 11.69], [4.434, 1.513, 18.939], [1.162, 5.125, 14.989], [0.696, 10.507, 22.137], [2.955, 8.338, 18.931], [9.945, 6.827, 13.734], [2.337, 10.452, 17.451], [0.479, 2.35, 14.77], [2.278, 3.504, 13.131], [0.888, 0.242, 14.975], [7.457, 9.885, 16.153], [2.159, 6.93, 16.864], [5.781, 6.673, 15.036], [7.943, 3.866, 13.903], [8.944, 8.823, 17.054]]}, "notes_on_the_results": {"known_limit": "Where our DFT code holds a lanthanide's 4f shell in the core, it uses pslibrary's PAW files with an added f projector. That projector was set by agreement with VASP, so a repeat in VASP isn't wholly independent. "}, "run_times": ["melt and quench of 2 cells with the learned potential PET-MAD, 64 runs (155 atoms): 1,913 to 5,503 s each on 4 vCPUs (AMD EPYC, Intel Xeon).", "r²SCAN relaxation in our DFT code, 128 runs (155 atoms): 96 to 713 s each on 16 vCPUs (AMD EPYC, Intel Xeon).", "HSE06 single point in our DFT code, 4 runs (155 atoms): 552 to 812 s each on 16 vCPUs (AMD EPYC)."]}